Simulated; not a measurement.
{"material": "amorphous Si₀.₉Al₀.₁O₁.₄₂N₀.₃₅ on Si₃Ge", "family": "amorphous insulators on silicon, germanium and other cubic channels", "design": {"channel": "Si3Ge", "host": "Si", "guest": "Al", "share": 0.1, "nitrogen": 0.2}, "what": "one cell of amorphous Si₀.₉Al₀.₁O₁.₄₂N₀.₃₅", "formula": "Al4N16O60Si39", "method": "Quenched from the melt with the learned potential PET-MAD, which also gave the vibrations, and relaxed with its cell in r²SCAN (our DFT code). The gap with vibrations is from one snapshot, so its difference from the gap at rest is noisy. A gap is at Γ. It passes over one filled level for every 20 anions, and up to as many empty ones that are spread over fewer than ten atoms. The optical permittivity is from r²SCAN in VASP.", "check_against_measurements": {"summary": "This method failed its check, against internal photoemission from one group on 12 channels and photoemission from seven groups on silicon. Between channels, a change in the insulator's conduction edge over the channel's valence edge was 0.68 eV off (root mean square), where 0.5 was allowed and predicting no change gives 0.70. A change of insulator was 0.69 eV off for electrons, against 0.64, and 0.87 for holes, against 0.92. Without silica, both were about twice as far off as predicting no change. Against internal photoemission, the conduction edges of insulators other than silica lay 0.5 eV too low on silicon, on average, and 0.5 eV too high on germanium. Barriers for holes were 0.7 eV too high on average, and Al₂O₃'s and HfO₂'s on silicon 0.9 to 2.3 eV too high. Nine of the alloy channels weren't compared, SiGe among them. The channel's gap, which the barrier for electrons subtracts, is unchecked, as are the density, the permittivity and the bonds.", "properties": {}}, "caveats": ["By our own rule, a cell is partly crystallised if its cations' strongest Bragg peak is over half a perfect crystal's. Glassy ones have 0.15 to 0.4 of it, and some lie between.", "The hybrid's gaps of these glasses can miss those of real films by about 2 eV either way. Silica's is 9.9 eV against a measured 8.9 (Afanas'ev and Stesmans, 2000)."], "quench_ps": 13.8, "partly_crystallised": false, "density_g_cm3": 2.417, "optical_permittivity_zz": 2.494, "gap_ev": {"r2scan": 3.672, "hse06": 4.61, "dielectric_dependent_pbe0": 6.766, "dielectric_dependent_pbe0_with_vibrations": 6.512}, "cations": {"Al": {"anions_around": 4.5, "median_bond_angstrom": 1.874}, "Si": {"anions_around": 4.0, "median_bond_angstrom": 1.639}}, "largest_force_left_ev_angstrom": 0.016, "structure_from_learned_potential": {"lattice_angstrom": [[11.812, 0.0, 0.0], [0.0, 11.812, 0.0], [0.0, 0.0, 11.812]], "sites_fractional": [["Si", 0.8209, 0.3486, 0.7355], ["N", 0.2274, 0.9017, 0.5571], ["Si", 0.6488, 0.5236, 0.2189], ["O", 0.3002, 0.3841, 0.8445], ["O", 0.551, 0.4449, 0.5531], ["N", 0.2393, 0.1803, 0.9583], ["O", 0.8937, 0.6399, 0.1535], ["Si", 0.4899, 0.5582, 0.5931], ["O", 0.1225, 0.677, 0.5022], ["Al", 0.9305, 0.8973, 0.371], ["N", 0.4217, 0.3722, 0.0732], ["O", 0.1564, 0.0853, 0.3592], ["N", 0.5233, 0.187, 0.1909], ["N", 0.6673, 0.8309, 0.7104], ["Si", 0.2656, 0.1757, 0.3903], ["N", 0.9014, 0.3045, 0.045], ["O", 0.5474, 0.4177, 0.2406], ["O", 0.8209, 0.8001, 0.3092], ["O", 0.8083, 0.0182, 0.6901], ["O", 0.2375, 0.1437, 0.5274], ["O", 0.6959, 0.406, 0.4067], ["O", 0.99, 0.673, 0.7412], ["O", 0.8036, 0.6551, 0.6194], ["O", 0.4993, 0.9629, 0.9716], ["O", 0.3021, 0.5259, 0.4293], ["Si", 0.405, 0.6912, 0.9497], ["Si", 0.9055, 0.5774, 0.0295], ["O", 0.9525, 0.019, 0.2929], ["Si", 0.3982, 0.917, 0.0603], ["Si", 0.6154, 0.2886, 0.898], ["Si", 0.7657, 0.9205, 0.7777], ["O", 0.9533, 0.6441, 0.3704], ["Si", 0.5338, 0.7793, 0.7388], ["O", 0.2558, 0.3103, 0.382], ["O", 0.6676, 0.7743, 0.4792], ["O", 0.2899, 0.1887, 0.1914], ["Si", 0.2892, 0.1725, 0.6558], ["Si", 0.3593, 0.6449, 0.3962], ["O", 0.0776, 0.8778, 0.4125], ["O", 0.3999, 0.5081, 0.6838], ["O", 0.5763, 0.6575, 0.6569], ["Si", 0.6141, 0.0376, 0.9669], ["Si", 0.6498, 0.3532, 0.5222], ["O", 0.0998, 0.1009, 0.1377], ["Si", 0.3139, 0.9227, 0.6707], ["O", 0.3545, 0.0544, 0.6817], ["N", 0.7176, 0.621, 0.3085], ["N", 0.4294, 0.7692, 0.0709], ["Si", 0.4022, 0.1092, 0.2226], ["O", 0.8794, 0.8521, 0.8081], ["Al", 0.0393, 0.2211, 0.6421], ["O", 0.3856, 0.1209, 0.3636], ["O", 0.6487, 0.0433, 0.3313], ["O", 0.0117, 0.07, 0.5801], ["Al", 0.1339, 0.0137, 0.4979], ["Si", 0.1856, 0.2639, 0.8631], ["Si", 0.5057, 0.7144, 0.179], ["Si", 0.4064, 0.4178, 0.9435], ["Si", 0.1932, 0.197, 0.0892], ["Si", 0.7027, 0.1468, 0.409], ["N", 0.0961, 0.4637, 0.3766], ["O", 0.7952, 0.5052, 0.9953], ["Si", 0.7866, 0.364, 0.9948], ["Si", 0.2152, 0.841, 0.8976], ["Si", 0.9686, 0.757, 0.8497], ["O", 0.0449, 0.2882, 0.5136], ["O", 0.2854, 0.4745, 0.2231], ["O", 0.6164, 0.2228, 0.4885], ["O", 0.5043, 0.7254, 0.858], ["N", 0.1729, 0.2155, 0.7261], ["O", 0.8735, 0.9102, 0.5056], ["O", 0.894, 0.3844, 0.3688], ["N", 0.4025, 0.9784, 0.1822], ["O", 0.8714, 0.4789, 0.7455], ["N", 0.5642, 0.5944, 0.1303], ["O", 0.5842, 0.1536, 0.8986], ["O", 0.0809, 0.8146, 0.902], ["O", 0.7341, 0.3525, 0.6273], ["O", 0.4522, 0.6479, 0.4975], ["Si", 0.8741, 0.029, 0.5708], ["N", 0.6477, 0.324, 0.038], ["Si", 0.0487, 0.1095, 0.262], ["Si", 0.6956, 0.7329, 0.6069], ["Si", 0.0191, 0.338, 0.3919], ["O", 0.2828, 0.7567, 0.39], ["O", 0.4206, 0.6419, 0.2725], ["O", 0.0269, 0.239, 0.2974], ["Si", 0.1787, 0.7983, 0.4701], ["O", 0.7578, 0.44, 0.2027], ["O", 0.2345, 0.8999, 0.7773], ["O", 0.02, 0.5043, 0.0323], ["O", 0.0791, 0.3444, 0.8923], ["O", 0.9085, 0.6852, 0.9465], ["O", 0.2741, 0.9154, 0.995], ["O", 0.4299, 0.8428, 0.678], ["O", 0.1279, 0.3192, 0.1058], ["O", 0.7056, 0.97, 0.8883], ["Si", 0.9129, 0.5836, 0.6711], ["Si", 0.2344, 0.4412, 0.3426], ["O", 0.3819, 0.2767, 0.655], ["N", 0.5045, 0.3692, 0.8435], ["Si", 0.6513, 0.1213, 0.2104], ["N", 0.7415, 0.217, 0.2843], ["Si", 0.6837, 0.7569, 0.3441], ["O", 0.8083, 0.1192, 0.4913], ["Si", 0.4022, 0.3802, 0.7416], ["Si", 0.0262, 0.3635, 0.0223], ["Si", 0.7777, 0.3532, 0.3079], ["Al", 0.4229, 0.4971, 0.1723], ["N", 0.7466, 0.3246, 0.8542], ["O", 0.9771, 0.5319, 0.5623], ["O", 0.6774, 0.0555, 0.0916], ["O", 0.2835, 0.7215, 0.8958], ["Si", 0.5389, 0.3157, 0.1311], ["O", 0.5817, 0.798, 0.2631], ["O", 0.9174, 0.257, 0.7107], ["Si", 0.855, 0.6581, 0.2789], ["Si", 0.0427, 0.5762, 0.4512], ["O", 0.3971, 0.5551, 0.9625]]}, "structure_after_r2scan": {"lattice_angstrom": [[11.811, -0.154, -0.134], [-0.154, 11.714, -0.086], [-0.134, -0.086, 11.857]], "sites_fractional": [["Si", 0.8163, 0.3474, 0.7352], ["N", 0.2296, 0.9048, 0.5595], ["Si", 0.6474, 0.5207, 0.2196], ["O", 0.3, 0.3836, 0.842], ["O", 0.5463, 0.4448, 0.5441], ["N", 0.2347, 0.1785, 0.957], ["O", 0.898, 0.6377, 0.1589], ["Si", 0.4881, 0.5581, 0.5873], ["O", 0.1279, 0.6761, 0.5067], ["Al", 0.9323, 0.8954, 0.373], ["N", 0.4197, 0.3713, 0.0701], ["O", 0.1564, 0.0839, 0.3579], ["N", 0.5221, 0.1856, 0.1872], ["N", 0.6702, 0.8322, 0.7088], ["Si", 0.2665, 0.1754, 0.3916], ["N", 0.9012, 0.3038, 0.0455], ["O", 0.5459, 0.4143, 0.2411], ["O", 0.8228, 0.7982, 0.3095], ["O", 0.8155, 0.0173, 0.6922], ["O", 0.2383, 0.1433, 0.5272], ["O", 0.6998, 0.4046, 0.4109], ["O", 0.9847, 0.6772, 0.7431], ["O", 0.8011, 0.6524, 0.6153], ["O", 0.4968, 0.9636, 0.9726], ["O", 0.3056, 0.5288, 0.4285], ["Si", 0.4079, 0.6932, 0.945], ["Si", 0.9106, 0.5774, 0.0337], ["O", 0.9521, 0.0155, 0.2929], ["Si", 0.4005, 0.9163, 0.0636], ["Si", 0.6132, 0.2898, 0.896], ["Si", 0.7677, 0.9234, 0.7804], ["O", 0.9546, 0.644, 0.3749], ["Si", 0.5362, 0.7802, 0.7371], ["O", 0.2553, 0.3101, 0.3833], ["O", 0.6685, 0.7739, 0.4784], ["O", 0.29, 0.1851, 0.1888], ["Si", 0.2879, 0.1745, 0.6568], ["Si", 0.3606, 0.6501, 0.3937], ["O", 0.0783, 0.8762, 0.4148], ["O", 0.4007, 0.5104, 0.6803], ["O", 0.5769, 0.6567, 0.6555], ["Si", 0.6119, 0.0399, 0.9644], ["Si", 0.6447, 0.3514, 0.5203], ["O", 0.0967, 0.0984, 0.1365], ["Si", 0.318, 0.9267, 0.6734], ["O", 0.3583, 0.0609, 0.6837], ["N", 0.718, 0.6186, 0.3103], ["N", 0.4333, 0.769, 0.0684], ["Si", 0.4011, 0.1082, 0.2236], ["O", 0.8769, 0.854, 0.8196], ["Al", 0.0361, 0.2231, 0.6416], ["O", 0.386, 0.1244, 0.3638], ["O", 0.6431, 0.0397, 0.3273], ["O", 0.0112, 0.0711, 0.5778], ["Al", 0.134, 0.0142, 0.4987], ["Si", 0.1837, 0.2636, 0.8629], ["Si", 0.5062, 0.7141, 0.1778], ["Si", 0.4076, 0.419, 0.942], ["Si", 0.1914, 0.1946, 0.0873], ["Si", 0.6991, 0.1435, 0.408], ["N", 0.098, 0.464, 0.3789], ["O", 0.7977, 0.505, 0.9976], ["Si", 0.7872, 0.3625, 0.9959], ["Si", 0.2191, 0.8435, 0.8964], ["Si", 0.9679, 0.7592, 0.8538], ["O", 0.0458, 0.2886, 0.514], ["O", 0.2853, 0.4702, 0.2244], ["O", 0.6114, 0.2192, 0.4831], ["O", 0.5079, 0.7265, 0.8554], ["N", 0.1716, 0.2158, 0.7248], ["O", 0.8735, 0.9067, 0.5054], ["O", 0.896, 0.3839, 0.3693], ["N", 0.4064, 0.9744, 0.188], ["O", 0.8684, 0.4793, 0.7444], ["N", 0.5605, 0.591, 0.134], ["O", 0.5778, 0.1541, 0.8959], ["O", 0.0846, 0.8187, 0.8992], ["O", 0.7221, 0.3495, 0.6315], ["O", 0.4557, 0.6533, 0.495], ["Si", 0.8736, 0.027, 0.5708], ["N", 0.6458, 0.3255, 0.0361], ["Si", 0.0484, 0.1073, 0.2605], ["Si", 0.6964, 0.7332, 0.6058], ["Si", 0.0199, 0.3367, 0.3925], ["O", 0.2821, 0.7595, 0.3898], ["O", 0.4182, 0.6464, 0.2705], ["O", 0.0272, 0.2376, 0.297], ["Si", 0.1811, 0.7991, 0.4719], ["O", 0.7555, 0.4376, 0.2053], ["O", 0.2416, 0.9068, 0.7805], ["O", 0.0241, 0.5047, 0.0347], ["O", 0.0786, 0.3433, 0.8931], ["O", 0.9162, 0.6865, 0.9534], ["O", 0.2745, 0.9145, 0.0008], ["O", 0.4321, 0.8456, 0.6795], ["O", 0.129, 0.3175, 0.1056], ["O", 0.7024, 0.9751, 0.8853], ["Si", 0.91, 0.5837, 0.6698], ["Si", 0.2345, 0.4409, 0.3434], ["O", 0.3801, 0.2811, 0.6516], ["N", 0.5041, 0.3722, 0.8426], ["Si", 0.6481, 0.1196, 0.2092], ["N", 0.7405, 0.2145, 0.2865], ["Si", 0.6863, 0.7555, 0.3445], ["O", 0.8024, 0.1144, 0.4935], ["Si", 0.4014, 0.384, 0.7406], ["Si", 0.0266, 0.3621, 0.0228], ["Si", 0.7769, 0.3527, 0.3102], ["Al", 0.4215, 0.4938, 0.1741], ["N", 0.7454, 0.3229, 0.8545], ["O", 0.9769, 0.5321, 0.5643], ["O", 0.6767, 0.0582, 0.0893], ["O", 0.287, 0.7245, 0.8895], ["Si", 0.537, 0.3146, 0.1273], ["O", 0.5872, 0.7979, 0.2614], ["O", 0.9133, 0.2593, 0.7054], ["Si", 0.8558, 0.6548, 0.2822], ["Si", 0.0438, 0.5751, 0.4547], ["O", 0.3985, 0.5565, 0.9561]]}, "run_times": ["r²SCAN and HSE06 on the channel's crystal in our DFT code (8 atoms): 120 s on 16 vCPUs (Intel Xeon).", "melt, quench and vibrations of the glass with PET-MAD, 6 runs (119 atoms): 1,418 to 2,712 s each on 4 vCPUs (AMD EPYC, Intel Xeon).", "r²SCAN relaxation of the glass in our DFT code, 6 runs (119 atoms): 96 to 355 s each on 16 vCPUs (AMD EPYC, Intel Xeon).", "levels of the glass in our DFT code, once with HSE06 and twice with dielectric-dependent PBE0, 6 runs (119 atoms): 161 to 348 s each on 16 vCPUs (AMD EPYC, Intel Xeon).", "melt and quench of the insulator on the channel with PET-MAD, 10 runs (241 atoms): 651 to 1,617 s each on 16 vCPUs (AMD EPYC, Intel Xeon).", "r²SCAN relaxation of the stack in our DFT code, 10 runs (241 atoms): 133 to 693 s each on 16 vCPUs (Intel Xeon)."]}